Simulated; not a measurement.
{"formula": "MnSe5", "space_group": "P2/m", "property": "orbital make-up of the electronic states", "method": {"name": "r²SCAN+rVV10, with Löwdin's projections of the states", "program": "our DFT code", "known_error": "In our tests on 61 crystals, our DFT code and VASP agreed within 0.05 eV on a centre and 1 point on a share nine times in ten, but another choice of orbitals often changes a share by 10 to 60% of itself, and typically moves a centre by 0.1 eV, or by 0.3 for an early metal's d and 0.7 for a metal's p."}, "notes": ["Our DFT code projects the states on free atoms' orbitals, made orthogonal by Löwdin's method, and our own script averages over energy, so counts and shares are approximate.", "A shell's centre is the mean energy of the middle 80% of its filled states, over all its element's atoms, and its marks are the means around their 10% and 90% points. Its count includes its share of the bonds, so a formally empty shell has one too.", "Energies are from the valence-band top, and states are counted down to −12 eV, or −17 for Se 4p. A shell may have gaps between its marks, so its centre is a mean and needn't be a level. Weight in a distant band can pull a mark far out, and the centre too.", "The shares of the highest filled and the lowest empty state are means over any states that are degenerate with them. Those within 0.3 eV can differ, since a flatter band nearby can outweigh that state.", "The rest of the states lies in shells that aren't named, such as most elements' outer s, or in no orbital, as between the atoms. Most metals' empty p shells aren't projected on, so their neighbours' counts and shares take in part of that weight.", "These states are calculated without spin–orbit coupling, which would split Se 4p.", "The remaining notes are on the crystal's structure and ground state.", "Without a U, the gap in r²SCAN+rVV10 of a compound with moments on an open d shell can be several times too narrow.", "r²SCAN+rVV10 can choose the wrong magnetic order, or give one to a crystal that really has none."], "values": {"filled_shells": {"Mn 3d": {"electrons_per_atom": 5.4, "centre_eV": -3.33, "lower_mark_eV": -4.6, "upper_mark_eV": -1.7}, "Se 4p": {"electrons_per_atom": 4.2, "centre_eV": -3.23, "lower_mark_eV": -6.6, "upper_mark_eV": -0.8}}, "shares_within_0.3_eV_of_the_valence_band_top_percent": {"Se 4p": 86, "Mn 3d": 5, "the rest": 9}, "shares_within_0.3_eV_of_the_conduction_band_bottom_percent": {"Se 4p": 62, "Mn 3d": 33, "the rest": 5}, "shares_of_the_highest_filled_state_percent": {"Se 4p": 89, "the rest": 11}, "shares_of_the_lowest_empty_state_percent": {"Se 4p": 60, "Mn 3d": 35, "the rest": 5}}, "structure": {"cell": {"a": 6.347, "b": 3.623, "c": 5.902, "beta": 91}, "sites": [["Mn", "1a", 0, 0, 0], ["Se", "1e", 0.5, 0.5, 0], ["Se", "2m", 0.3161, 0, 0.252], ["Se", "2n", 0.1472, 0.5, 0.7596]], "relaxed_in": "r²SCAN+rVV10", "starting_structure": "a calculated one from the Alexandria database"}, "ground_state": {"method": "r²SCAN+rVV10", "program": "our DFT code", "energy_above_hull_meV_per_atom": 102, "magnetic_order": "antiferromagnetic"}, "run_times": {"this_property": ["Our DFT code, r²SCAN+rVV10 single point with density of states (12 atoms, 120 k-points, 750-point k-mesh for the density of states, spin-polarised): 55 s on 16 vCPUs (Intel Xeon)."]}}